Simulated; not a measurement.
{"material": "amorphous Si₁₀Te₉₀", "nominal_atomic_percent": {"Si": 10.0, "Te": 90.0}, "how_its_cells_were_made": "A learned potential (a NEP) cooled 6 melts of about 100 atoms (starting temperature 1200 K) at 0.7 K/ps, under 0.3 GPa, and another, PET-MAD, annealed them. VASP, in r²SCAN+rVV10 without spin, then relaxed each glass's atoms and volume at 0 K. The melts were cooled under a load, which was chosen to bring six trial glasses near their measured densities. So fast a quench leaves more disorder than a real glass has, and the composition may really crystallise or unmix.", "cell": "Number 6 of 6. One cell's values scatter about the glass's.", "atoms_in_the_cell": {"Si": 10, "Te": 90}, "structure": {"method": "A learned potential's quench, last relaxed in r²SCAN+rVV10 by our DFT code.", "cubic_cell_side_angstrom": 15.335, "positions_angstrom": {"Si": [[2.83, 10.74, 3.0], [11.39, 3.2, 12.92], [7.4, 2.21, 0.4], [14.58, 14.56, 0.5], [3.06, 10.84, 6.85], [6.59, 1.94, 2.61], [4.56, 2.87, 5.3], [7.36, 14.07, 0.82], [10.41, 1.61, 9.75], [12.56, 7.36, 5.12]], "Te": [[10.58, 7.16, 13.66], [3.21, 6.82, 3.28], [5.81, 4.99, 5.39], [3.52, 14.81, 5.82], [2.4, 3.0, 6.59], [6.57, 12.4, 7.7], [5.26, 10.92, 3.58], [2.66, 12.77, 1.52], [4.07, 0.88, 10.19], [5.96, 5.74, 15.33], [8.52, 7.47, 5.54], [11.42, 3.26, 0.04], [5.89, 0.91, 6.25], [2.59, 10.51, 13.41], [9.53, 1.65, 12.11], [13.65, 0.64, 2.41], [2.53, 5.07, 0.16], [10.68, 12.73, 2.33], [5.55, 1.88, 14.06], [3.21, 13.13, 8.06], [10.17, 1.45, 3.17], [12.88, 7.24, 15.22], [12.63, 2.92, 9.58], [12.16, 5.41, 3.52], [2.68, 5.76, 7.12], [6.66, 14.7, 3.23], [14.46, 0.86, 7.63], [7.37, 6.33, 8.95], [9.3, 10.57, 12.84], [6.69, 7.5, 2.01], [13.99, 6.19, 8.61], [8.61, 4.39, 15.29], [5.02, 4.87, 12.1], [6.95, 13.97, 11.86], [14.72, 7.62, 6.36], [5.25, 10.92, 14.81], [4.14, 2.41, 2.82], [12.58, 11.76, 11.31], [12.74, 14.31, 14.12], [5.17, 14.59, 14.99], [15.24, 12.16, 1.0], [1.38, 0.64, 10.82], [4.53, 3.52, 9.68], [12.17, 11.89, 0.06], [10.88, 7.75, 6.99], [0.93, 0.93, 15.17], [9.43, 7.94, 1.64], [7.62, 5.81, 11.63], [9.52, 13.28, 12.39], [0.06, 14.18, 5.93], [7.86, 11.63, 0.75], [3.21, 12.09, 11.16], [10.58, 14.68, 8.6], [5.19, 9.68, 6.07], [6.16, 8.81, 13.16], [9.05, 11.77, 6.51], [2.11, 9.25, 8.59], [14.5, 9.15, 14.15], [9.43, 9.52, 10.31], [9.17, 0.39, 0.18], [12.29, 9.28, 10.23], [12.46, 11.03, 5.72], [11.49, 5.46, 11.64], [8.72, 2.96, 8.42], [13.19, 14.02, 9.31], [10.79, 3.96, 6.92], [2.08, 8.72, 1.63], [0.3, 7.79, 11.96], [15.21, 10.88, 8.59], [1.32, 10.87, 5.02], [1.16, 4.79, 3.67], [8.91, 9.6, 3.84], [1.25, 5.36, 9.43], [0.74, 0.44, 3.79], [13.81, 3.64, 4.89], [1.96, 14.61, 13.15], [1.95, 3.77, 13.13], [7.07, 14.72, 9.2], [0.21, 12.1, 11.07], [6.33, 10.21, 10.66], [3.29, 7.95, 12.64], [14.84, 5.04, 12.43], [5.25, 8.1, 9.2], [9.12, 14.05, 4.77], [8.01, 3.35, 4.16], [11.69, 1.66, 5.58], [13.54, 2.06, 12.15], [12.92, 9.33, 3.57], [15.27, 5.06, 1.24], [12.78, 13.35, 4.19]]}}, "density": {"method": "The volume that VASP's r²SCAN+rVV10 gave after the learned potential's quench.", "known_error": "It was about 4% under the measured density in 32 chalcogenide glasses and films.", "g_per_cm3": 5.42}, "thermal_conductivity": {"method": "Calculated by the harmonic theory of Allen and Feldman, in r²SCAN+rVV10 without spin, by our plane-wave PAW DFT code. That relaxed the cell's atoms again at its volume, to 0.003 eV/Å, and found its force constants by perturbation theory, at 300 eV and Γ. They were interpolated to 4×4×4 wavevectors. The long-ranged forces of the Born charges are left out in this cell, where the filled and empty levels at that k-point, which may be a defect's, lie within 0.5 eV, and the levels there are smeared by 0.05 eV. A mode's diffusivity sums its couplings to the others by the heat flux, and we gave that sum's delta function a Gaussian's standard deviation of 0.26 meV, which is four spacings of the lower half of the modes. The modes have Bose–Einstein statistics, and the structure is frozen at every temperature. Anharmonicity, the long free paths of sound waves, any electrons' heat and a film's interfaces are left out.", "known_error": "It usually reads low, and it failed its check on changes. For about 35 chalcogenide glasses and films at room temperature, it gave a median of about 0.75 of the measured value, and 0.6 to 1.15 for eight in ten. Most bulk selenides read about 0.7, as did Ge₂Sb₂Te₅, the best-measured film, while one laboratory's films and two Te-rich glasses mostly read high. It followed the changes among bulk Ge–Ga–Se glasses, but among like tellurides it did worse than assuming none. Other temperatures are unchecked, and many such glasses soften or crystallise below 600 K.", "at_300_k_w_per_m_k": 0.119, "along_x_y_and_z_at_300_k_w_per_m_k": [0.128, 0.111, 0.12], "by_temperature_w_per_m_k": {"100 K": 0.114, "150 K": 0.117, "200 K": 0.118, "250 K": 0.119, "300 K": 0.119, "400 K": 0.12, "500 K": 0.12, "600 K": 0.12}}, "run_times": ["r²SCAN+rVV10 relaxation, perturbation theory and Allen–Feldman sums in our DFT code (100 atoms): 2,984 s on 16 vCPUs (AMD EPYC)."]}